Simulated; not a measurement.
{"title": "Selective deposition: H₂ [hydrogen] on what Ru(acac)₃ [tris(acetylacetonato)ruthenium] leaves on a disordered RuO₂ layer on Ru(0001), with 3.8 OH per nm² (a model of ruthenium's native oxide)", "notation": "A star marks what is bound to the surface. acac is acetylacetonato. Where an atom is called the face's, it may be the fragment's.", "series": [{"series": "Selective deposition: H₂ [hydrogen] on what Ru(acac)₃ [tris(acetylacetonato)ruthenium] leaves on each surface", "what_changes": "the surface"}, {"series": "Selective deposition: H₂ [hydrogen] on what each precursor leaves on a disordered RuO₂ layer on Ru(0001), with 3.8 OH per nm² (a model of ruthenium's native oxide)", "what_changes": "the precursor"}, {"series": "Selective deposition: each co-reactant on what Ru(acac)₃ [tris(acetylacetonato)ruthenium] leaves on a disordered RuO₂ layer on Ru(0001), with 3.8 OH per nm² (a model of ruthenium's native oxide)", "what_changes": "the co-reactant"}], "method": {"slab": "The slab has 3 atomic layers of the metal, of which the lowest is held at the bulk's places, under 16 formula units of RuO₂ that a learned potential cooled from 1400 K. r²SCAN+rVV10 chose the places of three split water molecules, and then relaxed shaken forms and the potential's annealed ones, until 60 further shakes gained under 0.02 eV. It carries the product of the fastest first reaction that was found, O–H* + Ru(acac)₃ → O–Ru(acac)₂* + Hacac. For this record DFT relaxed all but the 25 held atoms of the slab's 160 (Ru₉₂C₁₀H₁₉O₃₉), in a periodic cell of 13.49 by 13.49 Å at 120° (1.57 nm²) that is 30 Å high.", "dft": "Plane-wave PAW DFT, with a cutoff of 540 eV (around which the plane waves fade out), the single k-point (0.25, 0.25), Gaussian smearing of 0.2 eV and a dipole correction. Each gas is one molecule in a box, at the same cutoff. Structures were converged on r²SCAN+rVV10's own forces, to 0.03 eV/Å unless a doubt says otherwise, by our optimiser, in which a learned potential only chooses the next point. Each energy is then a single point with a search for lower electronic states, magnetic ones included. The values in optB88-vdW, rev-vdW-DF2 and RPBE are such single points on r²SCAN+rVV10's structures, and not those methods' own minima or saddles. RPBE has no dispersion term, so can put a state that dispersion binds, as it does a large adsorbed molecule, far too high.", "search_for_poses": "The bound state is the lowest unreacted one that the searches for reactions met, so only places near the reacting sites were tried.", "search_for_reactions": "The sorts of reaction were chosen by rule, from the molecule's groups and the face's sites. Each was searched with the potential PET-MAD (PET-MAD-S 1.6, learned from r²SCAN without spin), with D3(BJ) added, from many docked starts at a few sites of each kind, by climbing from half-made bonds and by driving them. DFT followed the likeliest paths of the likeliest sorts, going by their tops and by how firmly their products are held. A product is its own path's, and a lower one may lie at another site. A saddle has a negative curvature in DFT, and was followed down on both sides. No barrier was searched for between the gas, the bound state and a path's own start. A lower path, or another reaction altogether, may exist.", "warnings": "The optimiser's points go through the program's interface for dynamics, which can warn of a trajectory's energy whenever the search jumps to an unrelated structure. A real change of electronic state at a given structure shows against its single point, and is then listed as a doubt.", "states": "All of these are r²SCAN+rVV10's, unless a key names another method. An atom's number is its place in the cell, and a bonded neighbour is any atom within about 1.3 times the sum of the covalent radii, which at a saddle can be a mere contact. Energies count from the surface before the step, with any arriving gas far away. An imaginary wavenumber is from DFT's curvature along a direction that the optimiser's model gave, so its size is a lower limit. Atoms' moments are Hirshfeld's. Where a molecule has no bound empty level, its LUMO is a state of its box. A d band's centre is taken from 10 eV below the Fermi level to 5 eV above. The dipole is the whole cell's, and is positive where its positive end is on top. Lists of vibrations hold the other atoms still, and so can give a smaller imaginary one. Positions are those of the molecule and the atoms that hold it, with the vacuum along +z."}, "known_errors": ["This method's transition states missed our check against measurements: r²SCAN+rVV10 put 18 of 19, mostly of small molecules on silicon and metals, lower against the gas than experiments do, and was off by 0.38 eV on average (76% of their mean size, or 3.7 decades in a rate at 250 °C), and rev-vdW-DF2 by 0.30 eV (59%). A second check judged r²SCAN+rVV10's mean errors by pass marks that we fixed beforehand. Its measurements are mostly of small molecules, and its desorptions mostly of weakly bound ones, near 200 K. The 55 free-energy barriers to desorption from metals were 22% off, mostly too high, which passes, but is no better than guessing one value for all (rev-vdW-DF2 was 30% off, mostly too low, and misses). Without Au and Ag r²SCAN+rVV10's error is 32%, which would miss. The 31 on bare oxides and graphite were 18% off, which passes (rev-vdW-DF2 was 29% off, and misses). The 20 prefactors of desorption were 1.5 decades off, mostly too high, which only just passes, but is no better than guessing one value for all. The 16 free-energy barriers to a first reaction on metals were 26% off, mostly too low, which misses (rev-vdW-DF2 was 26% off, mostly too low, and misses). The 14 free-energy barriers to a layer's decomposition on metals were 51% off, mostly too high, which misses, and is no better than guessing one value for all (rev-vdW-DF2 was 50% off, and misses). The worst was four times too high, in a perfect layer that left its fragments no free site, and 3 more layers gave no value. The 10 chances that a precursor reacts at a collision were 4.2 decades off, too high in 8, which misses, and is no better than guessing one value for all (rev-vdW-DF2 was 4.0 decades off, too high in 8, and misses). About half of those references are our estimates from the dose that saturates a face, whereas the calculation is for its best site. The 12 chances that H₂ or CH₄ reacts at a collision with a metal were 1.6 decades off, too high in 12, which passes (rev-vdW-DF2 was 1.0 decades off, too high in 10, and passes). The 43 full layers' densities were 27% off, which misses. On metals the outcome was right for 42 of 43 molecules that react on heating, and 18 of 27 that leave whole, which misses. Another 5 of its slowest cases hadn't ended. No rate was checked for a precursor of Mo, Ru or Hf, on a native oxide, or for any precursor on a layer.", "In r²SCAN+rVV10, 39 bound states moved by 0.02 eV on average (1% of the binding), and by 0.2 eV at most. The tops of 34 fastest reactions moved by 0.11 eV (11% of the barrier): four were lower by 0.1 to 0.5 eV, and three were higher, the worst by 0.8 and 1.2 eV. Once a slower reaction's top fell by 0.5 eV, which made it the fastest. Both searches share their potentials and their rules for sites, so they can miss the same path.", "Outside the rates, energies are electronic ones, extrapolated to no smearing, with no zero-point, thermal or entropy terms and no spin–orbit coupling. They hold for this slab and coverage, and the slab's size wasn't varied for this case.", "The face is one ideal slab, without steps, defects or impurities other than any that its description names, and it carries one such molecule in each cell.", "These are calculated steps on ideal slabs, and no forecast of whether or where a film grows, even where the methods agree. A rule that we built on such steps called 22 of 50 published cases of selective deposition rightly (44%), where always saying “no selectivity” gets 25."], "binding": {"value": {"quantity": "adsorption energy, which is negative where it binds. With its sign turned it's the barrier to desorption, if none lies in the way of adsorption", "eV": {"r²SCAN+rVV10": -0.21, "optB88-vdW": -0.11, "rev-vdW-DF2": -0.1, "RPBE": 0.25}, "agreement": "The slab's 3 methods with dispersion agree on the sign, and span 0.11 eV, or 52% of r²SCAN+rVV10's value. RPBE, without dispersion, has the opposite sign to r²SCAN+rVV10."}, "held_by": "no bond or hydrogen bond, going by distances", "shortest_distances_Å": {"its H to the face's Ru": 1.99}, "its_most_stretched_bond": "H–H, by 6%", "states": {"the surface alone": {"bonded_neighbours_Å": {"Ru76": "O122 1.88, O101 1.96, O104 2.00, O95 2.09, Ru65 2.63"}, "bader_charges_e": {"Ru76": 1.18}, "moments_muB": {"cell": -2.24, "Ru76": -0.82}, "work_function_eV": 4.3, "d_band_centres_from_the_fermi_level_eV": {"Ru76": -1.6}, "cell's_moment_by_method_muB": {"r²SCAN+rVV10": 2.2, "rev-vdW-DF2": 0.5, "optB88-vdW": 0.4, "RPBE": 0.6}, "dipole_e_Å": 0.84}, "the free molecule": {"bonded_neighbours_Å": {"H161": "H162 0.74", "H162": "H161 0.74"}, "bader_charges_e": {"H161": 0.0, "H162": 0.0}, "homo_lumo_gap_eV": {"r²SCAN+rVV10": 10.91}}, "the bound molecule": {"bonded_neighbours_Å": {"Ru76": "O122 1.90, O101 1.96, O104 2.03, O95 2.12, H162 1.99, Ru65 2.68", "H161": "H162 0.79", "H162": "H161 0.79, Ru76 1.99"}, "bader_charges_e": {"Ru76": 1.19, "H161": 0.13, "H162": -0.07, "sum over the atoms from the gas": 0.06}, "moments_muB": {"cell": -2.12, "Ru76": -0.65, "H161": -0.01, "H162": 0.0}, "work_function_eV": 4.27, "dipole_e_Å": 0.87}}, "vibrations": {"method": "r²SCAN+rVV10, harmonic, with imaginary wavenumbers written as negative", "moving_atoms": "H2O", "zero_point_energy_less_the_reactants_eV": 0.13, "wavenumbers_per_cm": [3697, 1029, 577, 535, 518, 405, 367, 351, 324]}, "positions_Å": "Ru65 1.24 10.02 10.16; Ru76 1.72 9.45 12.73; O95 2.62 10.80 11.35; O101 1.30 7.88 13.82; O104 2.96 8.02 12.00; O122 0.69 10.61 13.83; H161 3.62 9.84 13.55; H162 3.08 9.93 14.11"}, "notes_on_the_binding": ["In optB88-vdW the atoms' moments differ much from r²SCAN+rVV10's in the surface alone and the bound molecule.", "In rev-vdW-DF2 the atoms' moments differ much from r²SCAN+rVV10's in the surface alone and the bound molecule.", "In RPBE the atoms' moments differ much from r²SCAN+rVV10's in the surface alone and the bound molecule."], "reactions": [{"sort": "transfer of its hydrogen to the fragment's acac", "equation": "Ru(acac)₂* + H₂ → RuH(acac)* + Hacac", "reacting_bonds": {"where_the_path's_search_began": "at the grafted Ru, with the molecule's hydrogen going straight to the acac", "bonds_to_form": ["H162–O139", "Ru132–H161"], "bonds_to_break": ["H161–H162"], "bonds_free_to_break_or_stay": ["Ru132–O135", "Ru132–O139"]}, "outcome": "One saddle was found on the path. The product has a lower form, which a learned potential found and DFT relaxed, and the way to it wasn't calculated.", "doubts": ["Some of these results are doubtful; see the notes after them."], "values": [{"quantity": "barrier, from the bound molecule to the highest saddle", "eV": {"r²SCAN+rVV10": 1.57, "optB88-vdW": 1.45, "rev-vdW-DF2": 1.51, "RPBE": 1.35}, "agreement": "The slab's 3 methods with dispersion span 0.12 eV, or 8% of r²SCAN+rVV10's value."}, {"quantity": "energy of the highest saddle, from the reactants apart", "eV": {"r²SCAN+rVV10": 1.37, "optB88-vdW": 1.33, "rev-vdW-DF2": 1.4, "RPBE": 1.6}, "agreement": "The slab's 3 methods with dispersion agree on the sign, and span 0.07 eV, or 5% of r²SCAN+rVV10's value. RPBE, without dispersion, has the same sign as r²SCAN+rVV10."}, {"quantity": "reaction energy with all the products on the surface, from the reactants apart", "eV": {"r²SCAN+rVV10": 0.25, "optB88-vdW": 0.34, "rev-vdW-DF2": 0.35, "RPBE": 0.73}, "agreement": "The slab's 3 methods with dispersion agree on the sign, and span 0.10 eV, or 40% of r²SCAN+rVV10's value. RPBE, without dispersion, has the same sign as r²SCAN+rVV10."}, {"quantity": "reaction energy with the by-product in the gas, from the reactants apart", "eV": {"r²SCAN+rVV10": 2.02, "optB88-vdW": 2.04, "rev-vdW-DF2": 1.83, "RPBE": 0.88}, "agreement": "The slab's 3 methods with dispersion agree on the sign, and span 0.21 eV, or 10% of r²SCAN+rVV10's value. RPBE, without dispersion, has the same sign as r²SCAN+rVV10."}, {"quantity": "the same, with the product in its settled form", "eV": {"r²SCAN+rVV10": 1.05, "optB88-vdW": 1.12, "rev-vdW-DF2": 0.93, "RPBE": 0.38}, "agreement": "The slab's 3 methods with dispersion agree on the sign, and span 0.19 eV, or 18% of r²SCAN+rVV10's value. RPBE, without dispersion, has the same sign as r²SCAN+rVV10."}, {"quantity": "desorption energy of the by-product, which includes the surface's relaxation afterwards, with no barrier searched for", "eV": {"r²SCAN+rVV10": 1.77, "optB88-vdW": 1.7, "rev-vdW-DF2": 1.47, "RPBE": 0.15}, "agreement": "The slab's 3 methods with dispersion agree on the sign, and span 0.30 eV, or 17% of r²SCAN+rVV10's value. RPBE, without dispersion, has the same sign as r²SCAN+rVV10."}], "notes": ["In optB88-vdW the atoms' moments differ much from r²SCAN+rVV10's in the surface before the step, the saddle, the path's end, the adsorbed complex, the surface after the step and the settled product.", "In rev-vdW-DF2 the atoms' moments differ much from r²SCAN+rVV10's in the surface before the step, the saddle, the path's end, the adsorbed complex, the surface after the step and the settled product.", "In RPBE the atoms' moments differ much from r²SCAN+rVV10's in the surface before the step, the saddle, the path's end, the adsorbed complex, the surface after the step and the settled product."], "states": [{"state": "the path's start", "is": "a minimum", "energy_eV": -0.07, "lengths_Å": {"H162–O139": 3.5, "Ru132–H161": 4.57, "H161–H162": 0.74, "Ru132–O135": 1.99, "Ru132–O139": 2.02}}, {"state": "the saddle", "is": "a saddle", "energy_eV": 1.37, "lengths_Å": {"H162–O139": 2.05, "Ru132–H161": 2.28, "H161–H162": 0.76, "Ru132–O135": 1.96, "Ru132–O139": 3.07}, "angles_deg": {"H161–H162–O139": 148, "Ru132–O139–H162": 48, "H162–H161–Ru132": 80, "O135–Ru132–H161": 105, "O139–Ru132–H161": 59}, "imaginary_wavenumber_per_cm": 236, "bonded_neighbours_Å": {"Ru132": "O90 1.90, O135 1.96, O153 1.96, O149 1.99, O124 2.08", "O135": "C134 1.31, Ru132 1.96", "O139": "C137 1.24", "H161": "H162 0.76", "H162": "H161 0.76"}, "bader_charges_e": {"Ru132": 1.76, "O135": -1.13, "O139": -1.24, "H161": 0.01, "H162": 0.04}, "moments_muB": {"cell": -1.85, "Ru132": 1.04, "O135": 0.16, "O139": 0.0, "H161": 0.0, "H162": 0.0}, "work_function_eV": 4.7, "dipole_e_Å": 0.5}, {"state": "the path's end", "is": "a minimum", "energy_eV": 0.25, "lengths_Å": {"H162–O139": 1.0, "Ru132–H161": 1.61, "H161–H162": 2.24, "Ru132–O135": 2.1, "Ru132–O139": 3.64}, "bonded_neighbours_Å": {"Ru132": "H161 1.61, O90 1.88, O149 1.99, O124 2.06, O135 2.10, O153 2.14", "O135": "C134 1.29, Ru132 2.10", "O139": "H162 1.00, C137 1.31", "H161": "Ru132 1.61", "H162": "O139 1.00"}, "bader_charges_e": {"Ru132": 1.61, "O135": -1.2, "O139": -1.18, "H161": -0.24, "H162": 0.64}, "moments_muB": {"cell": -1.67, "Ru132": 1.17, "O135": 0.05, "O139": 0.0, "H161": -0.01, "H162": 0.0}, "work_function_eV": 4.59, "dipole_e_Å": 0.59}, {"state": "the surface after the step", "is": "a minimum", "lengths_Å": {"Ru132–H161": 1.61}, "bonded_neighbours_Å": {"Ru132": "H161 1.61, O90 1.82, O149 1.99, O124 2.04, O153 2.11", "H161": "Ru132 1.61"}, "bader_charges_e": {"Ru132": 1.51, "H161": -0.21}, "moments_muB": {"cell": -0.99, "Ru132": 1.13, "H161": 0.01}, "work_function_eV": 4.96, "cell's_moment_by_method_muB": {"r²SCAN+rVV10": 1.0, "rev-vdW-DF2": 0.4, "optB88-vdW": 0.3, "RPBE": 0.4}, "dipole_e_Å": 0.27}, {"state": "the leaving gas", "is": "a molecule of C₅H₈O₂", "lengths_Å": {"H162–O139": 1.04}, "bonded_neighbours_Å": {"O135": "C134 1.25", "O139": "H162 1.04, C137 1.31", "H162": "O139 1.04"}, "bader_charges_e": {"O135": -1.2, "O139": -1.2, "H162": 0.65}, "homo_lumo_gap_eV": {"r²SCAN+rVV10": 4.02}}, {"state": "the settled product", "bonded_neighbours_Å": {"Ru132": "H161 1.56, O90 1.97, O149 1.98, O153 2.00, O124 2.02, O107 2.31", "H161": "Ru132 1.56"}, "bader_charges_e": {"Ru132": 1.5, "H161": -0.1}, "moments_muB": {"cell": -1.31, "Ru132": 1.14, "H161": -0.01}, "work_function_eV": 4.94, "dipole_e_Å": 0.29}], "vibrations_at_its_top": {"method": "r²SCAN+rVV10, harmonic, with imaginary wavenumbers written as negative", "moving_atoms": "C5H10O2", "zero_point_energy_less_the_reactants_eV": 0.07, "wavenumbers_per_cm": [4192, 3280, 3184, 3139, 3135, 3096, 3083, 3018, 3015, 1638, 1544, 1472, 1464, 1458, 1445, 1389, 1380, 1366, 1238, 1195, 1043, 1031, 1027, 1019, 987, 937, 926, 796, 767, 721, 654, 647, 593, 560, 506, 461, 437, 380, 361, 330, 215, 189, 175, 140, 130, 120, 87, 82, 43, 27, -242]}, "positions_Å": {"the saddle": "O90 2.30 5.09 14.57; O124 5.15 4.80 15.02; Ru132 3.38 4.80 16.11; C133 6.33 3.21 18.15; C134 5.82 4.56 17.77; O135 4.51 4.63 17.69; C136 6.66 5.62 17.56; C137 6.27 6.93 17.14; C138 7.33 8.01 17.18; O139 5.12 7.24 16.80; H140 5.80 2.84 19.03; H141 7.40 3.22 18.35; H142 6.13 2.52 17.33; H143 7.72 5.44 17.72; H144 7.04 8.84 16.54; H145 8.30 7.62 16.85; H146 7.44 8.36 18.21; O149 1.75 4.87 17.25; O153 3.31 2.86 15.82; H161 2.48 6.89 16.24; H162 3.08 6.98 16.68", "the surface after the step": "O90 2.32 5.15 14.59; O124 5.22 4.71 15.04; Ru132 3.40 4.61 15.95; O149 1.88 4.61 17.24; O153 3.36 2.51 15.91; H161 3.67 6.10 16.50"}, "notes_on_the_results": {"doubts": ["Its rate has the by-product leave before the product takes its settled form. If the two go together, the reaction may last more readily than its rate says, by up to 1.9 decades in r²SCAN+rVV10 at 250 °C."]}}], "rates": {"about": "Rates are by transition-state theory, from each named method's energies on r²SCAN+rVV10's structures, with a value for each temperature. The spread is the range of the methods' logarithms. rev-vdW-DF2 and optB88-vdW are close kin, so their agreement shows little. Gases are ideal, with their translation, rigid rotation, symmetry number and spin. Calculated vibrations are r²SCAN+rVV10's harmonic ones, of the whole molecule and of the surface's light atoms that it engages. A small imaginary one counts as real, and any under 50 cm⁻¹ is raised to that. Every site is taken to cover 0.2 nm², to match the calculated one, to ignore its neighbours and to trap each molecule that strikes it while it's empty. Desorption follows from that by detailed balance. “At once” marks a constant over kT/h, about 10¹³ s⁻¹, where this theory fails and no spread is given. A reaction's rate is how fast an unreacted site is converted for good, if that were its only reaction. A product can fall back until its by-product leaves, or until a further step uses it up, which is assumed to take a second. Only the time that a site spends unreacted is counted, so a rate can exceed that step's. The rate includes the wait for a molecule, so it can't exceed the collisions, and methods that all reach that limit may still differ on the barrier. Tunnelling, other conformers and a weakly bound molecule's free gliding are left out, so the spread isn't the whole error. These are single steps on an ideal face, and not rates of growth.", "celsius": [150, 250, 350, 450], "gas_pressure_Pa": 10, "log10_collisions_with_a_site_per_second": [5.3, 5.2, 5.2, 5.1], "the_whole_molecule": {"vibrations": "calculated", "entropy_of_adsorption_J_per_mol_K_at_250_C_and_1_bar": -115, "desorption": {"log10_rate_constant_per_second": {"r²SCAN+rVV10": ["at once", "at once", "at once", "at once"], "rev-vdW-DF2": ["at once", "at once", "at once", "at once"], "optB88-vdW": ["at once", "at once", "at once", "at once"]}}, "log10_share_of_sites_taken_if_it_did_not_react": {"r²SCAN+rVV10": [-8.4, -8.7, -8.9, -9.0], "rev-vdW-DF2": [-9.6, -9.7, -9.7, -9.8], "optB88-vdW": [-9.5, -9.6, -9.7, -9.7], "spread": [1.2, 1.0, 0.8, 0.8]}}, "reactions": [{"equation": "Ru(acac)₂* + H₂ → RuH(acac)* + Hacac", "note": "By r²SCAN+rVV10 at 150 °C its product mostly falls back, so its rate rests on the assumed further step, and would be higher if that is quicker.", "vibrations": "calculated", "over_its_transition_state_from_the_bound_molecule": {"log10_prefactor_per_second_at_250_C": 13.7, "arrhenius_activation_energy_eV_at_250_C": {"r²SCAN+rVV10": 1.56, "rev-vdW-DF2": 1.5, "optB88-vdW": 1.44}, "log10_rate_constant_per_second": {"r²SCAN+rVV10": [-5.0, -1.4, 1.0, 2.8], "rev-vdW-DF2": [-4.2, -0.8, 1.6, 3.2], "optB88-vdW": [-3.5, -0.2, 2.0, 3.7], "spread": [1.5, 1.2, 1.0, 0.9]}}, "log10_reverse_rate_constant_per_second": {"r²SCAN+rVV10": [2.0, 4.3, 5.9, 7.1], "rev-vdW-DF2": [2.8, 4.9, 6.4, 7.5], "optB88-vdW": [3.4, 5.5, 6.9, 7.9], "spread": [1.4, 1.2, 1.0, 0.8]}, "desorption_of_its_by_product": {"log10_prefactor_per_second_at_250_C": 18.1, "arrhenius_activation_energy_eV_at_250_C": {"r²SCAN+rVV10": 1.63, "rev-vdW-DF2": 1.33, "optB88-vdW": 1.56}, "log10_rate_constant_per_second": {"r²SCAN+rVV10": [-1.3, 2.4, 4.9, 6.7], "rev-vdW-DF2": [2.3, 5.3, 7.3, 8.8], "optB88-vdW": [-0.5, 3.1, 5.5, 7.2], "spread": [3.6, 2.9, 2.4, 2.1]}}, "log10_rate_of_first_reaching_its_product_per_site_per_second": {"r²SCAN+rVV10": [-13.3, -10.1, -7.9, -6.3], "rev-vdW-DF2": [-13.8, -10.5, -8.2, -6.5], "optB88-vdW": [-13.0, -9.8, -7.6, -6.0], "spread": [0.8, 0.7, 0.6, 0.5]}, "log10_rate_per_site_per_second": {"r²SCAN+rVV10": [-15.3, -12.0, -8.9, -6.8], "rev-vdW-DF2": [-14.4, -10.6, -8.2, -6.5], "optB88-vdW": [-16.3, -12.2, -9.0, -6.8], "spread": [1.9, 1.6, 0.8, 0.3]}}]}, "notes_on_the_results": {"doubts": ["This is one patch of 1.6 nm², whose sites differ from each other and from other patches', and it has many forms of much the same energy. Its thickness and oxygen content were set, and not calculated. In r²SCAN+rVV10 some of its Ru have weak moments, which weren't checked against a measurement.", "The fragment is taken as given. By r²SCAN+rVV10 at 250 °C and 10 Pa it forms at 10^0.2 s⁻¹ for each site."]}, "run_times": ["a run of the DFT code that needed more memory, 20 runs (147 to 162 atoms): 1,034 to 6,308 s each on 16 vCPUs (AMD EPYC, Intel Xeon).", "r²SCAN+rVV10 relaxation, with the learned potential PET-MAD choosing the steps, 7 runs (147 to 162 atoms): 805 to 6,050 s each on 32 vCPUs (AMD EPYC, Intel Xeon).", "r²SCAN+rVV10 single point, with a search for lower electronic states, 10 runs (147 to 162 atoms): 978 to 4,503 s each on 16 vCPUs (AMD EPYC, Intel Xeon).", "r²SCAN+rVV10 relaxation of a molecule in the DFT code, with the learned potential PET-MAD choosing the steps, 2 runs (2 to 15 atoms): 13 to 31 s each on 8 vCPUs (AMD EPYC).", "r²SCAN+rVV10 single point of a molecule in the DFT code, with a search for lower electronic states, 2 runs (2 to 15 atoms): 18 to 29 s each on 8 vCPUs (AMD EPYC).", "search for the step's paths with the learned potential PET-MAD and D3(BJ) (162 atoms): 5,318 s on 16 vCPUs (Intel Xeon).", "r²SCAN+rVV10 search for saddles and their ends in the DFT code, with the learned potential PET-MAD choosing the steps, 3 runs (162 atoms): 4,650 to 41,819 s each on 32 vCPUs (AMD EPYC, Intel Xeon).", "anneals by molecular dynamics, and relaxations with a learned potential, and not DFT (147 atoms): 31 s on one shared H100.", "rev-vdW-DF2 single point, with a search for lower electronic states, 2 runs (147 to 160 atoms): 1,490 to 2,098 s each on 16 vCPUs (Intel Xeon).", "optB88-vdW single point, with a search for lower electronic states, 2 runs (147 to 160 atoms): 710 to 1,102 s each on 16 vCPUs (AMD EPYC, Intel Xeon).", "RPBE single point, with a search for lower electronic states, 2 runs (147 to 160 atoms): 799 to 1,021 s each on 16 vCPUs (AMD EPYC, Intel Xeon).", "rev-vdW-DF2 single point of a molecule in the DFT code, with a search for lower electronic states, 2 runs (2 to 15 atoms): 10 to 106 s each on 8 vCPUs (AMD EPYC, Intel Xeon).", "optB88-vdW single point of a molecule in the DFT code, with a search for lower electronic states, 2 runs (2 to 15 atoms): 10 to 100 s each on 8 vCPUs (AMD EPYC, Intel Xeon).", "RPBE single point of a molecule in the DFT code, with a search for lower electronic states, 2 runs (2 to 15 atoms): 6 to 68 s each on 8 vCPUs (AMD EPYC, Intel Xeon).", "rev-vdW-DF2 single points on 4 structures in the DFT code, with a search for lower electronic states (162 atoms): 3,054 s on 16 vCPUs (AMD EPYC).", "optB88-vdW single points on 4 structures in the DFT code, with a search for lower electronic states (162 atoms): 9,130 s on 16 vCPUs (Intel Xeon).", "RPBE single points on 4 structures in the DFT code, with a search for lower electronic states (162 atoms): 10,421 s on 16 vCPUs (Intel Xeon).", "r²SCAN+rVV10 force constants by finite differences in the DFT code, 10 runs (147 to 162 atoms): 951 to 5,676 s each on 32 vCPUs (AMD EPYC, Intel Xeon).", "r²SCAN+rVV10 force constants by finite differences in the DFT code, 2 runs (2 to 15 atoms): 25 to 421 s each on 8 vCPUs (AMD EPYC)."]}